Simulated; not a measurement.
{"formula": "NaCuZrS3", "space_group": "Cmcm", "property": "point defect", "of": {"defect": "interstitial H"}, "method": {"name": "HSE06 supercell at one k-point, with the atoms held where r²SCAN left them after a search in PBEsol, and corrected for its size", "program": "VASP 6.6.1, with our DFT code for the band gap and the permittivities, and pydefect 0.10.1 for the correction"}, "notes": ["Charges from +1 to −1 were calculated, in a supercell of 60 atoms whose images lie 9.8 Å apart. There, at one mean-value k-point, away from Γ, VASP relaxed twelve defect structures with PBEsol, and then, with r²SCAN, the best at each charge that the defect held. A relaxation stops, often at its first step in the second functional, once it is predicted to gain under 4 meV more in the first or 8 meV in the second, and that gain is counted. One that runs out of steps may have up to 50 meV left. The size correction (after Kumagai and Oba) uses a static permittivity of 10 to 69 by axis.", "Only its likeliest places were calculated, so a lower one may have been missed. Only the nearest neighbours are listed, so longer bonds may be left out.", "The remaining notes are on the crystal's structure and ground state.", "r²SCAN puts Cu's and Ag's filled d levels too high, so such a compound's gap is typically 0.6 to 1.1 eV too narrow, and can close."], "caution": "Some of these results are doubtful; see the notes after them.", "values": {"host_band_gap_eV": 1.4, "stable_charges": [1, -1], "further_charges_may_be_stable": true, "transition_levels": [{"charges": "+1/-1", "above_valence_band_eV": 1.31, "below_conduction_band_eV": 0.09}]}, "structure": {"cell": {"a": 3.704, "b": 12.969, "c": 9.782}, "sites": [["Na", "4c", 0, 0.2501, 0.25], ["Cu", "4c", 0, 0.5302, 0.25], ["Zr", "4a", 0, 0, 0], ["S", "4c", 0, 0.9229, 0.25], ["S", "8f", 0, 0.3693, 0.5604]], "relaxed_in": "r²SCAN", "starting_structure": "a calculated one from the Materials Project"}, "ground_state": {"method": "r²SCAN", "program": "our DFT code", "energy_above_hull_meV_per_atom": 0, "magnetic_order": "none"}, "notes_on_the_results": {"notes": ["VASP then ran HSE06 on four of the defect's structures and on the perfect cell, with the atoms held. Those are the states that were stable in r²SCAN or might become so, and the hybrid hasn't tested any other charge. The valence-band top is the perfect cell's highest level, moved by r²SCAN's step from its k-point to the true top, and the gap of 1.4 eV is HSE06's by our DFT code.", "As the Fermi level rises through the gap, the defect's charge goes from +1 to −1. (+1/−1) lies 1.31 eV above the valence-band top and 0.09 eV below the conduction-band bottom. It takes more than one electron at once, but there the charge 0 lies 0.06 eV higher, so near that a negative U isn't shown.", "Counting from the valence-band top, the study from r²SCAN's energies, in the same gap, has (+1/0) at 1.22 eV; (0/−1) at 1.28 eV. That study's energy at a charge of 0 isn't plain r²SCAN's, whose self-interaction tends to spread a carrier. The trapped electron's energy is taken from its orbital, as calculated in the same structure without that carrier. Not all of that study's levels are settled.", "At a charge of +1, it has 1 S at 1.34 Å. At a charge of −1, it has 2 Zr at 1.86 Å, 1 Cu at 1.96 Å and 1 S at 2.23 Å.", "The level (+1/−1) lies so near the conduction-band bottom that the charge −1 may not be stable."], "on_the_method": {"known_error": "This sort of defect wasn't checked systematically, but donors' levels deeper than 0.1 eV were 0.3 eV from measured ones on average, and anion vacancies' 0.5 eV."}}, "run_times": {"this_property": ["Our DFT code, r²SCAN single point (12 atoms, 48 k-points): 5 s on 4 vCPUs (AMD EPYC).", "Our DFT code, HSE06 single point with band energies (12 atoms, 96 k-points, bands at 1 k-point): 95 s on 16 vCPUs (AMD EPYC).", "Our DFT code, r²SCAN single point with band energies (12 atoms, 96 k-points, bands at 4 k-points): 12 s on 4 vCPUs (AMD EPYC).", "Our DFT code, r²SCAN DFPT Γ-point phonons, permittivity and Born charges with their ground state (12 atoms, 120 k-points, 675-point k-mesh for the density and further k-points of its own for the field's response): 2.2 min on 16 vCPUs (AMD EPYC).", "pydefect, finite-size charge corrections, 20 runs: 2 to 5 s each on 4 vCPUs (AMD EPYC), summing to 65 s.", "Its runs, timed or not, include those on the perfect crystal, and the semilocal search for the defect's structures."]}}